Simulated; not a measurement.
{"formula": "La2Ta3O8S2", "space_group": "Pnnm", "property": "Bader charges", "method": {"name": "r²SCAN, with Bader's analysis of the density", "program": "our DFT code", "known_error": "In our tests on over 100 crystals, our DFT code's and VASP's mean charges of an element differed by 0.01 e in the median, and by about 0.3 e at most, in perchlorates, where our DFT code's match a calculation with all the electrons."}, "notes": ["Sites are numbered by element in the order of the structure's list, and are given only where an element's atoms differ by 0.05 e or more.", "A Bader charge is not an oxidation state: in a salt it's usually smaller, and in an alloy it also counts how the atoms share the space.", "Our own script averages the atoms' charges, and gives any maximum of the density on a bond between two like atoms of a non-metal or metalloid to those atoms.", "The values leave out spin–orbit coupling.", "The remaining notes are on the crystal's structure and ground state.", "The gap in r²SCAN is typically 20 to 30% too narrow, by our tests."], "structure": {"cell": {"a": 9.893, "b": 11.83, "c": 7.657}, "sites": [["La", "4g", 0.2055, 0.3353, 0], ["La", "4g", 0.2713, 0.8449, 0], ["Ta", "4e", 0, 0, 0.287], ["Ta", "8h", 0.1365, 0.5809, 0.2502], ["O", "4g", 0.1332, 0.554, 0], ["O", "4g", 0.3493, 0.0498, 0], ["O", "8h", 0.0558, 0.3976, 0.2559], ["O", "8h", 0.1969, 0.9756, 0.2656], ["O", "8h", 0.2129, 0.7226, 0.25], ["S", "4g", 0.0195, 0.1327, 0], ["S", "4g", 0.4822, 0.6536, 0]], "relaxed_in": "r²SCAN", "starting_structure": "a calculated one from the Materials Project"}, "values": {"mean_charges_e": {"La": 2.19, "Ta": 2.75, "O": -1.29, "S": -1.16}, "charges_of_unlike_sites_e": {"Ta1": 2.25, "Ta2": 3.0, "O1": -1.28, "O2": -1.28, "O3": -1.31, "O4": -1.32, "O5": -1.25}, "mean_basin_volumes_Å3": {"La": 18.0, "Ta": 10.4, "O": 13.0, "S": 26.4}}, "ground_state": {"method": "r²SCAN", "program": "our DFT code", "energy_above_hull_meV_per_atom": 0, "magnetic_order": "none"}, "run_times": {"this_property": ["Our DFT code, r²SCAN single point with Bader charges (60 atoms, 54 k-points): 56 s on 16 vCPUs (AMD EPYC)."]}}